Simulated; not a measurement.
{"formula": "La2MgZn5", "space_group": "Cmcm", "property": "relaxed structure and formation energy", "method": {"name": "r²SCAN", "program": "dft", "known_error": "On alloys and other crystals with few anions or none in our tests, it missed measured formation enthalpies by 0.05 eV per atom and volumes by 1.5% on average. Its competing phases and elements may have used any of our builds. Put on one zero, their energies agreed within 0.13 meV per atom in nine of ten, but about one magnetic run in fifty ended in another state."}, "notes": ["A learned potential took the relaxation's first steps, and DFT finished it. No distortion of lower symmetry was looked for, except any that an order of spins or orbitals brings, so the crystal may be unstable against one.", "The hull is built from a list of measured and predicted phases of these elements, in the same method. Most of those were relaxed by a learned potential and then loosely by DFT, which in a few left the potential's cell as it was.", "The states at the Fermi level are averaged over about 0.1 eV.", "A label such as La1 counts that element's sites, in the structure's order.", "The formation energy is relative to double hcp La, hcp Mg and hcp Zn.", "Our list of phases has no other structure of this formula, so none was compared."], "values": {"formation_energy_eV_per_atom": -0.28, "energy_above_hull_meV_per_atom": 82, "cohesive_energy_eV_per_atom": 2.4, "band_gap_eV": 0.0, "states_at_fermi_level_per_eV_per_atom": 0.65, "unenhanced_sommerfeld_coefficient_mJ_per_K2_per_mol_of_atoms": 1.53, "density_g_per_cm3": 6.0, "volume_Å3_per_atom": 21.78, "magnetic_order": "none", "dimensions_of_bonding": 3, "is_polar": false, "nearest_neighbours_Å": {"Zn–Zn": 2.56, "Mg–Zn": 2.7, "La–Zn": 3.17}, "neighbours": {"La1": "10 Zn (2 at 3.27, 4 at 3.43 and 4 at 3.64 Å) and 4 Mg at 3.36 Å", "La2": "13 Zn at 3.17 to 3.36 Å and 2 Mg at 3.38 Å", "Mg": "3 Zn (1 at 2.70 and 2 at 2.72 Å) and 6 La (4 at 3.36 and 2 at 3.38 Å)", "Zn1": "6 Zn (2 at 2.56 and 4 at 2.94 Å), 1 Mg at 2.70 Å and 5 La (1 at 3.22 and 4 at 3.64 Å)", "Zn2": "6 Zn (3 at 2.56 to 2.57 and 3 at 2.88 to 2.94 Å) and 4 La (2 at 3.17, 1 at 3.27 and 1 at 3.33 Å)", "Zn3": "4 Zn (3 at 2.56 and 1 at 2.88 Å), 1 Mg at 2.72 Å and 5 La (2 at 3.27, 1 at 3.36 and 2 at 3.43 Å)"}, "lowest_mixture_of_other_formulas": [{"formula": "LaMgZn2", "space_group": "Fm-3m", "share_of_atoms": 0.5, "formation_energy_eV_per_atom": -0.341, "structure_is_from": "the Materials Project"}, {"formula": "LaZn4", "space_group": "Cmcm", "share_of_atoms": 0.312, "formation_energy_eV_per_atom": -0.372, "structure_is_from": "the Materials Project"}, {"formula": "LaZn2", "space_group": "Imma", "share_of_atoms": 0.188, "formation_energy_eV_per_atom": -0.4, "structure_is_from": "the Materials Project"}], "energy_above_that_mixture_meV_per_atom": 82}, "structure": {"cell": {"a": 4.487, "b": 16.892, "c": 9.195}, "sites": [["La", "4a", 0, 0, 0], ["La", "4c", 0, 0.2077, 0.25], ["Mg", "4c", 0, 0.5583, 0.25], ["Zn", "4c", 0, 0.3981, 0.25], ["Zn", "8f", 0, 0.1842, 0.61], ["Zn", "8f", 0, 0.3463, 0.5117]], "relaxed_in": "r²SCAN", "before_relaxation": {"source": "a calculated one from the Alexandria database", "space_group": "Cmcm", "cell": {"a": 4.522, "b": 16.907, "c": 9.263}, "sites": [["La", "4a", 0, 0, 0], ["La", "4c", 0, 0.2079, 0.25], ["Mg", "4c", 0, 0.5581, 0.25], ["Zn", "4c", 0, 0.399, 0.25], ["Zn", "8f", 0, 0.1842, 0.6087], ["Zn", "8f", 0, 0.3466, 0.5146]]}}, "notes_on_the_results": {"notes": ["No lower state came from starting with parallel or opposed spins."]}, "run_times": {"relaxation_and_ground_state": ["The learned potential PET-MAD, first guess at the structure, which DFT may not use (16 atoms): 15 s on 4 vCPUs (AMD EPYC).", "r²SCAN single point, 3 runs (16 atoms): from 25 s (144 k-points, light settings) to 43 s (45 k-points, spin-polarised) on 4 vCPUs (Intel Xeon), summing to 94 s.", "r²SCAN single point, 9 runs: from 16 s (32 atoms, 72 k-points, spin-polarised, light settings) to 34 s (32 atoms, 60 k-points, spin-polarised, light settings) on 16 vCPUs, summing to 3.9 min.", "r²SCAN relaxation (16 atoms, 108 k-points, 5 steps): 21 s on 16 vCPUs (Intel Xeon).", "r²SCAN single point with band energies (16 atoms, 144 k-points, bands at 142 k-points): 22 s on 16 vCPUs (Intel Xeon).", "Together these used 81 vCPU-minutes."]}}